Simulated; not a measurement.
{"material": "amorphous Ta₃₁Ti₃₁Si₁₇Te₂₁ oxide", "nominal_atomic_percent": {"O": 68.3, "Si": 5.39, "Ta": 9.83, "Te": 6.66, "Ti": 9.83}, "how_its_cells_were_made": "The learned potential PET-MAD-S 1.6 cooled 6 melts of about 102 atoms (starting temperature 3500 to 4300 K) at 77 to 94 K/ps, with its pressure corrected to DFT's, to 45% of their starting temperature, and then to 300 K in a few ps. VASP, in r²SCAN+rVV10 without spin, then relaxed each glass's atoms and volume at 0 K. Springs kept the hot anions from pairing. So fast a quench leaves more disorder than a real glass has, and the composition may really crystallise or unmix.", "cell": "Number 4 of 6. One cell's values scatter about the glass's.", "atoms_in_the_cell": {"O": 71, "Si": 6, "Ta": 10, "Te": 7, "Ti": 10}, "structure": {"method": "A learned potential's quench, last relaxed in r²SCAN+rVV10 by our DFT code.", "cubic_cell_side_angstrom": 11.331, "positions_angstrom": {"O": [[8.41, 1.25, 2.0], [7.09, 4.97, 8.47], [7.2, 7.46, 7.54], [11.07, 1.36, 5.64], [5.76, 5.26, 11.31], [4.4, 1.5, 5.22], [7.92, 0.52, 10.7], [3.87, 6.48, 4.49], [11.07, 9.47, 5.86], [3.87, 0.48, 2.54], [10.27, 0.46, 9.48], [6.6, 0.96, 8.42], [1.73, 3.34, 1.63], [3.97, 9.04, 2.53], [6.63, 11.02, 3.12], [3.33, 9.9, 0.1], [7.75, 6.77, 10.31], [8.86, 2.5, 4.09], [0.5, 7.72, 0.97], [9.77, 7.02, 5.52], [1.67, 0.61, 0.94], [4.08, 1.51, 10.23], [10.05, 7.34, 9.12], [5.56, 10.2, 6.78], [11.24, 2.19, 11.21], [8.61, 3.48, 11.19], [6.76, 8.63, 0.51], [6.28, 2.18, 3.51], [5.69, 2.8, 6.95], [1.91, 7.35, 3.16], [9.38, 8.59, 0.01], [5.46, 10.41, 9.64], [1.91, 2.57, 6.2], [1.95, 11.23, 5.59], [1.79, 4.68, 3.92], [10.72, 4.73, 10.08], [8.09, 9.95, 8.65], [4.11, 7.44, 0.61], [8.31, 3.51, 6.53], [5.73, 6.66, 2.78], [3.2, 4.77, 6.29], [7.02, 0.79, 5.65], [8.22, 9.41, 6.0], [9.59, 5.5, 7.61], [10.6, 3.96, 5.63], [2.85, 3.17, 8.55], [1.05, 6.91, 9.7], [11.09, 2.79, 8.27], [5.05, 7.73, 9.71], [5.68, 11.05, 0.64], [7.4, 5.51, 4.94], [1.58, 1.6, 3.68], [6.35, 2.9, 9.89], [3.93, 3.27, 3.16], [1.66, 0.88, 9.39], [3.75, 0.78, 7.79], [8.73, 2.46, 8.75], [8.34, 6.64, 1.47], [3.28, 5.44, 1.82], [9.24, 10.69, 3.98], [2.36, 8.44, 6.12], [0.55, 9.75, 10.17], [6.0, 2.13, 0.78], [10.71, 8.32, 3.29], [1.09, 4.96, 7.58], [1.35, 9.79, 2.46], [8.04, 8.04, 3.75], [10.46, 11.17, 0.78], [9.15, 0.69, 7.01], [7.38, 4.21, 2.15], [9.38, 5.18, 3.53]], "Si": [[2.68, 4.19, 2.65], [2.19, 3.81, 7.2], [0.75, 8.29, 2.48], [8.05, 7.67, 0.26], [1.3, 1.38, 5.27], [3.03, 1.6, 8.99]], "Ta": [[3.88, 7.17, 2.64], [5.1, 9.28, 11.05], [5.37, 0.74, 6.77], [9.99, 2.45, 6.84], [9.59, 8.83, 4.79], [9.19, 5.19, 5.68], [7.95, 0.7, 4.06], [5.89, 0.97, 10.38], [7.53, 6.39, 3.21], [11.17, 8.13, 10.57]], "Te": [[8.63, 10.99, 0.97], [4.33, 6.18, 10.54], [1.37, 9.82, 6.76], [5.13, 3.17, 4.67], [9.12, 3.55, 2.52], [2.18, 6.09, 5.2], [0.65, 1.81, 1.97]], "Ti": [[5.55, 0.87, 2.23], [8.6, 0.36, 8.68], [7.07, 3.25, 8.07], [2.89, 10.45, 1.79], [6.86, 3.71, 0.19], [7.08, 9.25, 7.32], [10.14, 3.02, 10.01], [8.2, 6.46, 8.6], [11.23, 5.8, 8.74], [0.36, 0.3, 10.54]]}}, "density": {"method": "The volume that VASP's r²SCAN+rVV10 gave after the learned potential's quench.", "known_error": "It was 4% from the measured density (root mean square) in 45 oxide glasses and dense films.", "g_per_cm3": 5.12}, "thermal_conductivity": {"method": "Calculated by the harmonic theory of Allen and Feldman, in r²SCAN+rVV10 without spin, by our plane-wave PAW DFT code. That relaxed the cell's atoms again at its volume, to 0.003 eV/Å, and found its force constants by perturbation theory, at 500 eV and Γ. They were interpolated to 4×4×4 wavevectors, with the long-ranged forces of the Born charges. A mode's diffusivity sums its couplings to the others by the heat flux, and we gave that sum's delta function a Gaussian's standard deviation of 1.1 meV, which is four spacings of the lower half of the modes. The modes have Bose–Einstein statistics, and the structure is frozen at every temperature. Anharmonicity, the long free paths of sound waves, any electrons' heat and a film's interfaces are left out.", "known_error": "It usually reads low, and it failed its check on films. For about 55 bulk oxide glasses at room temperature, it gave a median 0.8 of the measured value, and 0.65 to 1.1 for eight in ten. About a quarter of those were measured as diffusivities, which we multiplied by our own heat capacities. For 19 oxide and nitride films the median was 0.8 too, but that range was 0.5 to 1.6, and it predicted the changes between one laboratory's films no better than assuming none. In–Zn and In–Ga–Zn oxides read 0.45 to 0.75, and no oxide of Hf or Zr could be checked. Other temperatures are nearly unchecked, and the cold values can be much lower still, as Si₃N₄'s was at 100 K.", "cautions": ["Some of these results are doubtful; see the notes after them."], "at_300_k_w_per_m_k": 0.621, "along_x_y_and_z_at_300_k_w_per_m_k": [0.539, 0.69, 0.635], "by_temperature_w_per_m_k": {"100 K": 0.319, "150 K": 0.432, "200 K": 0.514, "250 K": 0.575, "300 K": 0.621, "400 K": 0.683, "500 K": 0.72, "600 K": 0.743}, "notes_on_the_results": {"cautions": ["In this cell, some interpolated modes away from Γ are imaginary, and are left out."]}}, "dielectric_response": {"method": "Perturbation theory in r²SCAN+rVV10 by our DFT code, on a shifted 2×2×2 mesh, with the ions' part from the harmonic modes at Γ. One soft mode can dominate that part in a cell.", "known_error": "These weren't themselves checked against measurements. In 356 oxide cells both constants were a median 2% above those of a method in VASP, whose static constant erred by about 25% against measured oxides. That one was 1.6 to 1.8 times too high for five of nine films with much La or Zr, and only 0.4 to 0.6 of the four highest measured constants, those of Nb₂O₅, SrTa₂O₆, LaLuO₃ and a bismuth borate.", "electronic_dielectric_constant": 4.02, "static_dielectric_constant": 14.7, "mean_born_charges_e": {"O": -2.27, "Si": 4.14, "Ta": 5.97, "Te": 3.96, "Ti": 4.87}}, "run_times": ["r²SCAN+rVV10 relaxation, perturbation theory with a field and Allen–Feldman sums in our DFT code (104 atoms): 812 s on 16 vCPUs (AMD EPYC)."]}